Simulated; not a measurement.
{"formula": "Sr2CaWO6", "space_group": "Pmmn", "property": "infrared spectrum", "method": {"name": "r²SCAN, from the harmonic vibrations at Γ and the Born charges", "program": "dft", "known_error": "In our tests of r²SCAN on 200 measured infrared and Raman lines of 41 crystals, half of the frequencies were within 1.6% and nine in ten within 7%, soft ones worst, but no intensity was compared with a measurement."}, "notes": ["By symmetry, the optical modes are 10Ag + 4B1g + 8B2g + 8B3g, seen in Raman spectra alone; 9B1u + 7B2u + 7B3u, seen in infrared spectra alone; and 4Au, seen in neither.", "Only a few kinds of bond are examined in naming a mode's motion, so it may also stretch others.", "The lines are at their harmonic, transverse frequencies, and a negative one is imaginary. Stability away from Γ wasn't calculated. Intensities are areas, averaged over directions and for a mole of the formula as it's written. A relative one has the largest as 100, and is null where symmetry forbids the line. Brackets give the direction of the field that is absorbed. Only the main shares of the kinetic energy are given.", "The values leave out spin–orbit coupling.", "The remaining notes are on the crystal's structure and ground state.", "A real form can lie above another if it is made at high pressure or temperature. DFT can also misrank two forms, as r²SCAN puts rutile above anatase, and hcp Co above bcc.", "In a wide-gap oxide of Ti, V, Nb, Ta, Mo or W, the gap in r²SCAN is typically 0 to 15% below the measured edge of absorption, by our tests."], "caution": "Some of these results are doubtful; see the notes after them.", "structure": {"origin_choice": 2, "cell": {"a": 5.78, "b": 8.243, "c": 5.98}, "sites": [["Sr", "4e", 0.25, 0.0115, 0.2105], ["Ca", "2a", 0.25, 0.25, 0.731], ["W", "2b", 0.25, 0.75, 0.7589], ["O", "4e", 0.25, 0.5186, 0.7777], ["O", "4f", 0.5089, 0.25, 0.4519], ["O", "4f", 0.5191, 0.25, 0.0019]], "relaxed_in": "r²SCAN", "starting_structure": "a calculated one from the Materials Project"}, "values": {"infrared_active_lines": 23, "strongest_line_cm-1": null, "as_calculated_for_the_unstable_structure": {"strongest_line_cm-1": 639, "its_intensity_km_per_mol": 1622, "total_intensity_km_per_mol": 10214, "highest_polar_longitudinal_frequency_cm-1": 870, "lines": [{"frequency_cm-1": -168, "symmetry": "B1g", "relative_intensity": null, "raman_active": true, "kinetic_energy": "O 100%", "motion": "turns WO₆ groups"}, {"frequency_cm-1": -159, "symmetry": "B2g", "relative_intensity": null, "raman_active": true, "kinetic_energy": "O 100%", "motion": "turns WO₆ groups"}, {"frequency_cm-1": -151, "symmetry": "B3u (∥ a)", "relative_intensity": 0, "raman_active": false, "kinetic_energy": "O 100%", "motion": "turns WO₆ groups"}, {"frequency_cm-1": -129, "symmetry": "B3g", "relative_intensity": null, "raman_active": true, "kinetic_energy": "O 94%", "motion": "turns WO₆ groups"}, {"frequency_cm-1": 24, "symmetry": "Au", "relative_intensity": null, "raman_active": false, "kinetic_energy": "Sr 66%, O 34%"}, {"frequency_cm-1": 28, "symmetry": "B3u (∥ a)", "relative_intensity": 48, "raman_active": false, "kinetic_energy": "Sr 56%, O 35%"}, {"frequency_cm-1": 40, "symmetry": "B2g", "relative_intensity": null, "raman_active": true, "kinetic_energy": "Sr 87%"}, {"frequency_cm-1": 49, "symmetry": "B2u (∥ b)", "relative_intensity": 36, "raman_active": false, "kinetic_energy": "Sr 58%, O 30%"}, {"frequency_cm-1": 61, "symmetry": "B3g", "relative_intensity": null, "raman_active": true, "kinetic_energy": "Sr 97%"}, {"frequency_cm-1": 67, "symmetry": "Ag", "relative_intensity": null, "raman_active": true, "kinetic_energy": "W 38%, O 27%, Sr 27%", "motion": "shifts WO₆ groups"}, {"frequency_cm-1": 76, "symmetry": "B2g", "relative_intensity": null, "raman_active": true, "kinetic_energy": "W 55%, O 38%", "motion": "shifts WO₆ groups"}, {"frequency_cm-1": 86, "symmetry": "B2u (∥ b)", "relative_intensity": 2, "raman_active": false, "kinetic_energy": "Sr 98%"}, {"frequency_cm-1": 91, "symmetry": "B1u (∥ c)", "relative_intensity": 16, "raman_active": false, "kinetic_energy": "Sr 58%, O 24%, W 17%"}, {"frequency_cm-1": 92, "symmetry": "Ag", "relative_intensity": null, "raman_active": true, "kinetic_energy": "Sr 75%, W 22%"}, {"frequency_cm-1": 93, "symmetry": "B1g", "relative_intensity": null, "raman_active": true, "kinetic_energy": "Sr 98%"}, {"frequency_cm-1": 95, "symmetry": "Ag", "relative_intensity": null, "raman_active": true, "kinetic_energy": "Sr 88%"}, {"frequency_cm-1": 97, "symmetry": "Au", "relative_intensity": null, "raman_active": false, "kinetic_energy": "O 69%, Sr 31%"}, {"frequency_cm-1": 105, "symmetry": "B3g", "relative_intensity": null, "raman_active": true, "kinetic_energy": "W 44%, Sr 41%"}, {"frequency_cm-1": 129, "symmetry": "B3g", "relative_intensity": null, "raman_active": true, "kinetic_energy": "Sr 56%, W 33%"}, {"frequency_cm-1": 135, "symmetry": "B3u (∥ a)", "relative_intensity": 0, "raman_active": false, "kinetic_energy": "O 99%", "motion": "bends WO₆ groups"}, {"frequency_cm-1": 148, "symmetry": "B1u (∥ c)", "relative_intensity": 2, "raman_active": false, "kinetic_energy": "Sr 95%"}, {"frequency_cm-1": 153, "symmetry": "B2u (∥ b)", "relative_intensity": 0, "raman_active": false, "kinetic_energy": "O 93%", "motion": "turns WO₆ groups"}, {"frequency_cm-1": 165, "symmetry": "B2g", "relative_intensity": null, "raman_active": true, "kinetic_energy": "O 83%, W 16%", "motion": "bends WO₆ groups"}, {"frequency_cm-1": 175, "symmetry": "Au", "relative_intensity": null, "raman_active": false, "kinetic_energy": "O 97%", "motion": "bends WO₆ groups"}, {"frequency_cm-1": 180, "symmetry": "B1g", "relative_intensity": null, "raman_active": true, "kinetic_energy": "O 100%", "motion": "bends WO₆ groups"}, {"frequency_cm-1": 191, "symmetry": "B1u (∥ c)", "relative_intensity": 0, "raman_active": false, "kinetic_energy": "O 84%", "motion": "bends WO₆ groups"}, {"frequency_cm-1": 194, "symmetry": "Ag", "relative_intensity": null, "raman_active": true, "kinetic_energy": "O 82%, W 15%", "motion": "bends WO₆ groups"}, {"frequency_cm-1": 234, "symmetry": "B3u (∥ a)", "relative_intensity": 68, "raman_active": false, "kinetic_energy": "O 48%, W 25%, Ca 19%", "motion": "bends WO₆ groups"}, {"frequency_cm-1": 247, "symmetry": "B2g", "relative_intensity": null, "raman_active": true, "kinetic_energy": "Ca 56%, O 41%"}, {"frequency_cm-1": 255, "symmetry": "B2u (∥ b)", "relative_intensity": 72, "raman_active": false, "kinetic_energy": "O 58%, W 24%", "motion": "bends WO₆ groups"}, {"frequency_cm-1": 269, "symmetry": "B3g", "relative_intensity": null, "raman_active": true, "kinetic_energy": "Ca 69%, O 30%"}, {"frequency_cm-1": 272, "symmetry": "B1u (∥ c)", "relative_intensity": 83, "raman_active": false, "kinetic_energy": "O 69%, W 16%", "motion": "bends WO₆ groups"}, {"frequency_cm-1": 278, "symmetry": "Ag", "relative_intensity": null, "raman_active": true, "kinetic_energy": "Ca 54%, O 46%"}, {"frequency_cm-1": 308, "symmetry": "B3u (∥ a)", "relative_intensity": 0, "raman_active": false, "kinetic_energy": "Ca 71%, W 26%"}, {"frequency_cm-1": 320, "symmetry": "B2u (∥ b)", "relative_intensity": 0, "raman_active": false, "kinetic_energy": "Ca 73%, W 21%"}, {"frequency_cm-1": 325, "symmetry": "B1u (∥ c)", "relative_intensity": 0, "raman_active": false, "kinetic_energy": "Ca 75%, W 20%"}, {"frequency_cm-1": 353, "symmetry": "B2g", "relative_intensity": null, "raman_active": true, "kinetic_energy": "Ca 35%, O 33%, W 23%"}, {"frequency_cm-1": 366, "symmetry": "Au", "relative_intensity": null, "raman_active": false, "kinetic_energy": "O 100%", "motion": "bends WO₆ groups"}, {"frequency_cm-1": 371, "symmetry": "Ag", "relative_intensity": null, "raman_active": true, "kinetic_energy": "O 41%, Ca 35%, W 18%", "motion": "bends WO₆ groups"}, {"frequency_cm-1": 381, "symmetry": "B2u (∥ b)", "relative_intensity": 3, "raman_active": false, "kinetic_energy": "O 97%", "motion": "bends WO₆ groups"}, {"frequency_cm-1": 391, "symmetry": "B3g", "relative_intensity": null, "raman_active": true, "kinetic_energy": "O 78%", "motion": "bends WO₆ groups"}, {"frequency_cm-1": 411, "symmetry": "Ag", "relative_intensity": null, "raman_active": true, "kinetic_energy": "O 98%", "motion": "bends WO₆ groups"}, {"frequency_cm-1": 414, "symmetry": "B1g", "relative_intensity": null, "raman_active": true, "kinetic_energy": "O 99%", "motion": "bends WO₆ groups"}, {"frequency_cm-1": 433, "symmetry": "B1u (∥ c)", "relative_intensity": 2, "raman_active": false, "kinetic_energy": "O 99%", "motion": "bends WO₆ groups"}, {"frequency_cm-1": 449, "symmetry": "B3g", "relative_intensity": null, "raman_active": true, "kinetic_energy": "O 84%", "motion": "bends WO₆ groups"}, {"frequency_cm-1": 586, "symmetry": "B2g", "relative_intensity": null, "raman_active": true, "kinetic_energy": "O 98%", "motion": "stretches W–O antisymmetrically"}, {"frequency_cm-1": 595, "symmetry": "Ag", "relative_intensity": null, "raman_active": true, "kinetic_energy": "O 98%", "motion": "stretches W–O antisymmetrically"}, {"frequency_cm-1": 597, "symmetry": "B3u (∥ a)", "relative_intensity": 46, "raman_active": false, "kinetic_energy": "O 99%", "motion": "stretches W–O antisymmetrically"}, {"frequency_cm-1": 628, "symmetry": "B1u (∥ c)", "relative_intensity": 91, "raman_active": false, "kinetic_energy": "O 96%", "motion": "stretches W–O antisymmetrically"}, {"frequency_cm-1": 639, "symmetry": "B2u (∥ b)", "relative_intensity": 100, "raman_active": false, "kinetic_energy": "O 96%", "motion": "stretches W–O antisymmetrically"}, {"frequency_cm-1": 644, "symmetry": "B3g", "relative_intensity": null, "raman_active": true, "kinetic_energy": "O 94%", "motion": "stretches W–O antisymmetrically"}, {"frequency_cm-1": 668, "symmetry": "Ag", "relative_intensity": null, "raman_active": true, "kinetic_energy": "O 97%", "motion": "stretches W–O antisymmetrically"}, {"frequency_cm-1": 669, "symmetry": "B2g", "relative_intensity": null, "raman_active": true, "kinetic_energy": "O 96%", "motion": "stretches W–O antisymmetrically"}, {"frequency_cm-1": 670, "symmetry": "B3u (∥ a)", "relative_intensity": 56, "raman_active": false, "kinetic_energy": "O 97%", "motion": "stretches W–O antisymmetrically"}, {"frequency_cm-1": 768, "symmetry": "B1u (∥ c)", "relative_intensity": 3, "raman_active": false, "kinetic_energy": "O 99%", "motion": "stretches W–O antisymmetrically"}, {"frequency_cm-1": 864, "symmetry": "B1u (∥ c)", "relative_intensity": 3, "raman_active": false, "kinetic_energy": "O 100%", "motion": "stretches W–O symmetrically"}, {"frequency_cm-1": 874, "symmetry": "Ag", "relative_intensity": null, "raman_active": true, "kinetic_energy": "O 100%", "motion": "stretches W–O symmetrically"}]}}, "ground_state": {"method": "r²SCAN", "program": "dft", "energy_above_hull_meV_per_atom": 65, "magnetic_order": "none"}, "notes_on_the_results": {"notes": ["The second strongest line, at 628 cm⁻¹, is 91% as strong as the strongest, so a small error could make them change places. No line or strength counts as a value, since the structure is unstable.", "The Born charges, as means over directions and each element's atoms, are 2.52 for Sr, 3.06 for Ca, 6.97 for W and −2.51 for O. A line's dipole needn't follow from the mean Born charges, since their principal values run from −4.25 to −1.54 for O.", "An imaginary frequency means that in r²SCAN the crystal would distort along that vibration. Moving the atoms along the vibration at 168i cm⁻¹ would lower the space group to P2/c.", "The remaining notes are on the crystal's structure and ground state.", "The crystal's relaxation began in space group Pmm2 with 20 atoms in the primitive cell, and ended within 0.03 Å of the higher symmetry of space group Pmmn.", "The crystal lies 65 meV per atom above another structure of this formula, a measured one (COD 2104688) in space group P2_1/c."]}, "run_times": {"this_property": ["r²SCAN DFPT Γ-point phonons, permittivity and Born charges with their ground state (20 atoms, 36 k-points, further k-points of its own for the field's response): 39 s on 16 vCPUs (AMD EPYC)."]}}